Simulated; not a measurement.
{"formula": "NaVO3", "space_group": "C2/c", "property": "relaxed structure and ground state", "method": {"name": "PBE", "program": "VASP 6.6.1", "in_general": "The crystal is relaxed with density functional theory in VASP, a plane-wave PAW code, using PBE, a GGA functional, with spin. DFT starts from a learned potential's guess (PET-MAD or PET-OMat) where that lies near the starting structure, and from the starting structure too where the guess goes far. A few collinear magnetic orders are tried wherever a moment survives, and the relaxation keeps the starting symmetry unless such an order lowers it. All this is at 0 K, for perfectly ordered crystals, without zero-point energy, spin–orbit coupling, a Hubbard U or long-range dispersion forces. VASP gives the energies, forces and stresses, and our own optimiser moves the atoms and the cell, with the stress corrected for the finite cutoff.", "caveats": ["It was published in Cc, but has C2/c within 0.1 Å."]}, "values": {"volume_Å3_per_atom": 14.87, "density_g_per_cm3": 2.72, "formation_energy_eV_per_atom": -2.333, "band_gap_eV": 3.21, "least_direct_gap_eV": 3.25, "magnetic_order": "none"}, "structure": {"cell": {"a": 10.826, "b": 9.811, "c": 5.966, "beta": 110.16}, "sites": [["Na", "4e", 0, 0.0925, 0.25], ["Na", "4e", 0, 0.723, 0.25], ["V", "8f", 0.2073, 0.4132, 0.225], ["O", "8f", 0.1293, 0.0983, 0.6708], ["O", "8f", 0.1404, 0.2604, 0.1768], ["O", "8f", 0.1509, 0.4958, 0.9366]], "relaxed_in": "PBE", "starting_structure": "a measured one from the Crystallography Open Database", "before_relaxation": {"space_group": "Cc", "cell": {"a": 10.494, "b": 9.434, "c": 5.863, "beta": 108.8}, "sites": [["Na", "4a", 0, 0.088, 0], ["Na", "4a", 0, 0.295, 0.5], ["V", "4a", 0.2076, 0.4102, 0.9887], ["V", "4a", 0.2925, 0.0897, 0.5109], ["O", "4a", 0.127, 0.099, 0.414], ["O", "4a", 0.143, 0.252, 0.933], ["O", "4a", 0.147, 0.494, 0.213], ["O", "4a", 0.352, 0.008, 0.292], ["O", "4a", 0.356, 0.247, 0.574], ["O", "4a", 0.373, 0.399, 0.085]]}}, "measured": ["Measured at an unlisted temperature, in space group Cc: a = 10.494 Å, b = 9.434 Å, c = 5.863 Å and β = 108.80° (Ferroelectrics 9, 49, 1975; COD 1536810). The relaxed volume is 8.3% larger. The relaxed crystal is more symmetric than the measured one: its cell's shape differs by strains of up to 2.1%, and its atoms are displaced by up to 0.19 Å."], "notes_on_the_results": {"notes": ["Relaxed NaVO₃: space group C2/c, 20 atoms in the primitive cell, 14.87 Å³ per atom, 2.72 g/cm³", "The crystal began in space group Cc with 20 atoms in the primitive cell, and ended within 0.03 Å of this higher symmetry.", "Neighbours: Na1 has 6 O (2 at 2.38, 2 at 2.42 and 2 at 2.48 Å) [NaO₆ octahedron, angles 82 to 93°]. Na2 has 6 O (2 at 2.39, 2 at 2.48 and 2 at 2.70 Å). V has 4 O at 1.65 to 1.82 Å [VO₄ tetrahedron, uneven bonds, angles 105 to 111°]. O1 has 1 V at 1.66 Å and 3 Na (1 at 2.39, 1 at 2.42 and 1 at 2.48 Å). O2 has 1 V at 1.65 Å and 2 Na at 2.38 and 2.48 Å. O3 has 2 V at 1.81 and 1.82 Å (143° apart) and 1 Na at 2.70 Å. The shortest Na–V distance is 3.24 Å, V–V 3.43 Å and Na–Na 3.49 Å.", "DFT ends in this structure both from the starting structure and from a learned potential's guess.", "Formation energy: −2.333 eV per atom, from bcc Na (space group Im-3m), bcc V (space group Im-3m) and O₂ molecules.", "Magnetism: no moments survive from a start with parallel spins.", "Band gap (PBE): 3.21 eV, indirect, from a point near k = (0.15, 0, −0.28) to the zone-boundary point k = (1, 0, 0). The least direct gap is 3.25 eV, at a point near k = (0.14, 0, −0.22). Here k is in the reciprocal axes of the conventional cell."]}, "run_times": {"this_calculation": ["VASP, PBE single point, 2 runs (20 atoms, 18 k-points, spin-polarised, light settings): 54 to 97 s each on 32 vCPUs (AMD EPYC).", "The learned potential PET-OMat, finite-difference Hessian to precondition DFT's relaxation, 3 runs (20 atoms): 12 to 13 s each on 4 vCPUs (AMD EPYC), summing to 38 s.", "VASP, PBE relaxation, 3 runs (20 atoms): from 2.7 min (18 k-points, 6 steps) to 4.2 min (75 k-points, 3 steps) on 32 vCPUs (AMD EPYC), summing to 9.7 min.", "VASP, PBE single point with band energies (20 atoms, 36 k-points, bands at 134 k-points): 4.0 min on 32 vCPUs (AMD EPYC).", "Together these used 8.7 vCPU-hours."]}}